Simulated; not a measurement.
{"formula": "Na2Sb2(C2O4)F6", "space_group": "C2/c", "property": "Seebeck coefficient against doping and temperature", "of": {"carriers": "holes"}, "method": {"name": "Boltzmann equation at a constant relaxation time, on r²SCAN's bands with spin–orbit coupling", "program": "The DFT code and BoltzTraP2 26.3.1", "known_error": "In our only tests with gaps over 1 eV in r²SCAN, on three oxides and TiCoSb, whose gaps reach 2.2 eV, it fell short of all 14 measured coefficients, typically by a third. Our checks add no k-points between the lines that a note describes, so a value can occasionally be off by several times what they show, above all where many bands cross near an edge, as in a supercell."}, "notes": ["Each mass is that of one parabolic band with as many holes and the same conductivity or Seebeck coefficient.", "While one sign of carrier conducts, the coefficient depends on how the relaxation time changes with energy, and not on its length. The second set of values has scattering in proportion to the density of states, which in doped crystals missed measurements by more, nearly always falling short, and sometimes had the wrong sign.", "Doping only moves the Fermi level in the static crystal's bands, which is crude at 10²¹ per cm³. Phonon drag and polarons are left out, and whether the crystal can be so doped or so heated isn't calculated.", "The remaining notes are on the crystal's structure and ground state.", "The gap in r²SCAN is typically 20 to 30% too narrow, by our tests."], "caution": "Some of these results are doubtful; see the notes after them.", "values": {"net_doping_per_cm3": [1e+18, 1e+19, 1e+20, 1e+21], "seebeck_coefficient_microvolt_per_K": {"300 K": [668, 470, 272, 91], "600 K": [742, 544, 346, 158], "900 K": [781, 583, 385, 190]}, "seebeck_coefficient_with_scattering_by_density_of_states_microvolt_per_K": {"300 K": [652, 454, 255, 68], "600 K": [726, 527, 330, 148], "900 K": [779, 581, 383, 196]}, "seebeck_coefficient_by_axis_microvolt_per_K": {"best conducting": {"300 K": [676, 477, 280, 102], "600 K": [753, 555, 357, 168], "900 K": [790, 592, 394, 197]}, "second": {"300 K": [639, 440, 240, 27], "600 K": [678, 479, 279, 72], "900 K": [702, 503, 304, 97]}, "third": {"300 K": [687, 489, 292, 109], "600 K": [763, 565, 367, 176], "900 K": [806, 608, 410, 214]}}, "conductivity_over_relaxation_time_1e18_per_ohm_m_s": {"300 K": [0.0077, 0.077, 0.76, 6.6], "600 K": [0.0066, 0.066, 0.65, 6.0], "900 K": [0.0059, 0.059, 0.59, 5.6]}, "conductivity_over_relaxation_time_by_axis_1e18_per_ohm_m_s": {"best conducting": {"300 K": [0.018, 0.18, 1.8, 17], "600 K": [0.017, 0.17, 1.6, 16], "900 K": [0.016, 0.16, 1.6, 15]}, "second": {"300 K": [0.005, 0.05, 0.48, 2.8], "600 K": [0.0029, 0.029, 0.28, 1.9], "900 K": [0.0019, 0.019, 0.18, 1.3]}, "third": {"300 K": [0.00029, 0.0029, 0.029, 0.3], "600 K": [0.00029, 0.0029, 0.029, 0.29], "900 K": [0.00029, 0.0029, 0.029, 0.29]}}, "fermi_level_below_the_valence_band_top_eV": {"300 K": [-0.15, -0.09, -0.03, 0.07], "600 K": [-0.34, -0.22, -0.1, 0.04], "900 K": [-0.55, -0.37, -0.19, 0.01]}, "conductivity_mass_in_electron_masses": {"300 K": [3.6, 3.6, 3.7, 4.3], "600 K": [4.3, 4.3, 4.3, 4.7], "900 K": [4.7, 4.8, 4.8, 5.0]}, "seebeck_mass_in_electron_masses": {"300 K": [3.9, 3.9, 3.8, 3.2], "600 K": [3.4, 3.4, 3.4, 3.3], "900 K": [3.1, 3.1, 3.1, 2.9]}, "highest_power_factor_over_relaxation_time_1e10_W_per_m_K2_s": {"300 K": 7.2, "600 K": 15, "900 K": 20}, "doping_at_that_power_factor_per_cm3": {"300 K": 3e+20, "600 K": 1e+21, "900 K": 1e+21}, "seebeck_coefficient_at_that_power_factor_microvolt_per_K": {"300 K": 172, "600 K": 161, "900 K": 190}, "gap_of_these_bands_eV": 3.47}, "structure": {"cell": {"a": 17.191, "b": 6.349, "c": 8.217, "beta": 97.93}, "sites": [["Na", "8f", 0.2094, 0.1151, 0.3225], ["Sb", "8f", 0.1055, 0.3772, 0.8901], ["C", "8f", 0.0322, 0.0729, 0.4719], ["O", "8f", 0.0288, 0.2641, 0.5045], ["O", "8f", 0.0833, 0.0131, 0.897], ["F", "8f", 0.1335, 0.3079, 0.1223], ["F", "8f", 0.1925, 0.411, 0.4564], ["F", "8f", 0.1966, 0.2338, 0.8116]], "relaxed_in": "r²SCAN", "starting_structure": "a measured one from the Crystallography Open Database"}, "ground_state": {"method": "r²SCAN", "program": "dft", "energy_above_hull_meV_per_atom": 29, "magnetic_order": "none"}, "notes_on_the_results": {"notes": ["The bands have a gap of 3.47 eV, against a gap of 3.47 eV without spin–orbit coupling.", "Within 0.3 eV of their top, the valence bands have maxima at the zone-boundary point k = (0.5, 0.5, 0) (one valley) and at the zone-boundary point k = (0.5, 0.5, −0.5) (one valley, 0.12 eV lower). Here k is in the reciprocal axes of the conventional cell. Valleys with a barrier of under 15 meV between them count as one. Where two bands cross, the interpolation can make the crossing look like a valley.", "The sums count the calculated bands' states within 1.2 eV of the band edges, with BoltzTraP2's limit on the Fermi function's argument (fd._FD_XMAX) set to 60. For the second set, our script finds the mean squared velocity at each energy in bins of 0.005 meV, on up to eight randomly shifted k-meshes.", "BoltzTraP2 interpolated the bands from 420 k-points that symmetry leaves distinct, and misses further points near the edges by about 1 meV. The crystal's lattice planes lie up to 8.5 Å apart, so each k-point near a band edge was put on a line of 16 across the zone, at right angles to those planes. As a check, the sums were repeated with lines of half as many, and with a Fourier series that is smoother from one line to the next, each time with other random shifts. That changes the given tables of Seebeck coefficients and conductivities by 1% or less, with a coefficient's size taken as at least 86 μV/K and at most 500.", "The values without an axis are for grains of all orientations side by side. In so low a symmetry the axes are the conductivity's principal ones, which are found anew at each doping and temperature. It can conduct under 5% as well along the third as it does at best, so the coefficient there is of little use.", "The highest power factor is sought among the dopings of 10¹⁷ to 10²¹ per cm³ that give the coefficient the carriers' own sign, and leave the Fermi level within 0.5 eV of the gap. At 900 K it is still rising at one of those limits."]}, "run_times": {"this_property": ["r²SCAN+SOC single point with band energies, 2 runs (32 atoms, 24 k-points): 47 s (bands at 31 k-points) and 2.0 min (bands at 91 k-points) on 16 vCPUs (Intel Xeon).", "r²SCAN+SOC single point with band energies, 3 runs (32 atoms, 24 k-points): from 77 s (bands at 114 k-points) to 5.7 min (bands at 115 k-points) on 16 vCPUs (Intel Xeon), summing to 9.0 min.", "BoltzTraP2, band interpolation and Boltzmann transport, 3 runs (32 atoms, 8 bands): from 12 s to 19 s (both of those: 420 irreducible k-points) on 4 vCPUs (AMD EPYC), summing to 44 s.", "BoltzTraP2, band interpolation and search for valleys (32 atoms, 8 bands, 82 irreducible k-points): 3 s on 4 vCPUs (Intel Xeon).", "Together these used 3.2 vCPU-hours."]}}